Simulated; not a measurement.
{"series": "Loss of NEt2 from M(NEt2)3 as a radical, in the gas", "what_changes": "the central atom, M", "about": "These values are gathered from the members' own records, and the series may have further members that aren't given here. A pair of members is compared in the methods that have both. The methods disagree on it if two put it in opposite orders, each by more than any stated margin, and it's otherwise too close to tell if one is within that margin. Signs are counted likewise. A percentage is null where the mean size is within the margin. Agreement between methods doesn't show that they're right.", "quantities": [{"quantity": "the reaction's enthalpy at 298 K, in kJ/mol", "methods_and_checks": [{"for": ["Y(NEt2)3", "La(NEt2)3", "Lu(NEt2)3"], "about": "Single points, in Gaussian bases, on PBE0-D3(BJ) structures, with shared vibrational and spin–orbit terms. CCSD(T) is in a triple-zeta basis, with MP2's correction to quadruple zeta. A member may never have been made. The check that follows covers only the members that are marked as within it. On 30 measured transition metals' bond enthalpies (nearly all to F, Cl or methyl, and none of them to Zr or Hf), ωB97M-V is off by a mean of 18 kJ/mol (4.8%), and passes the marks that were set beforehand."}, {"for": ["B(NEt2)3", "Al(NEt2)3", "Ga(NEt2)3", "In(NEt2)3", "P(NEt2)3", "As(NEt2)3", "Sb(NEt2)3", "Bi(NEt2)3"], "about": "Single points, in Gaussian bases, on PBE0-D3(BJ) structures, with shared vibrational and spin–orbit terms. CCSD(T) is in a triple-zeta basis, with MP2's correction to quadruple zeta. A member may never have been made. The check that follows covers only the members that are marked as within it. On 36 measured main-group bond enthalpies (nearly all to H, halogens or alkyls, and none of them to Ga or In), ωB97M-V is off by a mean of 10 kJ/mol (3.1%), and passes the marks that were set beforehand."}], "members": [{"member": "Y(NEt2)3", "ωB97M-V": 369.9, "PBE0-D3(BJ)": 345.9, "r²SCAN-D4": 337.3, "ωB97M(2)": 358.3, "CCSD(T)": 368.8}, {"member": "La(NEt2)3", "ωB97M-V": 345.4, "PBE0-D3(BJ)": 321.1, "r²SCAN-D4": 311.0, "ωB97M(2)": 334.4, "CCSD(T)": 339.4}, {"member": "Lu(NEt2)3", "ωB97M-V": 362.8, "PBE0-D3(BJ)": 338.8, "r²SCAN-D4": 336.2, "ωB97M(2)": 352.6}, {"member": "B(NEt2)3", "ωB97M-V": 459.0, "PBE0-D3(BJ)": 427.7, "r²SCAN-D4": 409.5, "ωB97M(2)": 455.7, "CCSD(T)": 451.9}, {"member": "Al(NEt2)3", "ωB97M-V": 396.6, "PBE0-D3(BJ)": 362.0, "r²SCAN-D4": 349.5, "ωB97M(2)": 387.1, "CCSD(T)": 386.0}, {"member": "Ga(NEt2)3", "ωB97M-V": 309.0, "PBE0-D3(BJ)": 290.9, "r²SCAN-D4": 272.2, "ωB97M(2)": 316.0, "CCSD(T)": 319.5}, {"member": "In(NEt2)3", "ωB97M-V": 236.2, "PBE0-D3(BJ)": 211.5, "r²SCAN-D4": 188.7, "ωB97M(2)": 240.2, "CCSD(T)": 238.9}, {"member": "P(NEt2)3", "ωB97M-V": 281.4, "PBE0-D3(BJ)": 261.8, "r²SCAN-D4": 242.1, "ωB97M(2)": 284.6, "CCSD(T)": 282.3}, {"member": "As(NEt2)3", "ωB97M-V": 230.5, "PBE0-D3(BJ)": 217.0, "r²SCAN-D4": 200.7, "ωB97M(2)": 239.3, "CCSD(T)": 237.5}, {"member": "Sb(NEt2)3", "ωB97M-V": 227.1, "PBE0-D3(BJ)": 215.2, "r²SCAN-D4": 200.1, "ωB97M(2)": 235.7, "CCSD(T)": 234.7}, {"member": "Bi(NEt2)3", "ωB97M-V": 182.3, "PBE0-D3(BJ)": 174.7, "r²SCAN-D4": 163.3, "ωB97M(2)": 194.2}], "agreement": {"margin": 4.0, "all methods": {"on_each_member's_sign": {"agree": 11, "disagree": 0}, "on_each_pair's_order": {"agree": 51, "disagree": 2, "too_close_to_tell": 2}}, "PBE0-D3(BJ) against ωB97M-V": {"on_each_member's_sign": {"agree": 11, "disagree": 0}, "on_each_pair's_order": {"agree": 52, "disagree": 1, "too_close_to_tell": 2}, "mean_difference": -21.2, "mean_absolute_difference_as_percent_of_the_mean_size": 6.9, "mean_absolute_difference_in_changes_between_members_as_percent_of_their_mean_size": 9.4}, "r²SCAN-D4 against ωB97M-V": {"on_each_member's_sign": {"agree": 11, "disagree": 0}, "on_each_pair's_order": {"agree": 51, "disagree": 2, "too_close_to_tell": 2}, "mean_difference": -35.4, "mean_absolute_difference_as_percent_of_the_mean_size": 11.5, "mean_absolute_difference_in_changes_between_members_as_percent_of_their_mean_size": 11.4}, "ωB97M(2) against ωB97M-V": {"on_each_member's_sign": {"agree": 11, "disagree": 0}, "on_each_pair's_order": {"agree": 53, "disagree": 0, "too_close_to_tell": 2}, "mean_difference": -0.191, "mean_absolute_difference_as_percent_of_the_mean_size": 2.6, "mean_absolute_difference_in_changes_between_members_as_percent_of_their_mean_size": 10.5}, "CCSD(T) against ωB97M-V": {"on_each_member's_sign": {"agree": 9, "disagree": 0}, "on_each_pair's_order": {"agree": 34, "disagree": 0, "too_close_to_tell": 2}, "mean_difference": 0.433, "mean_absolute_difference_as_percent_of_the_mean_size": 1.9, "mean_absolute_difference_in_changes_between_members_as_percent_of_their_mean_size": 9.0}}}, {"quantity": "the length of the bond that breaks, in Å", "methods_and_checks": ["Relaxed in PBE0-D3(BJ), in the DFT code. On 33 measured gas-phase bond lengths, PBE0-D3(BJ) is off by a mean of 0.009 Å (0.5%), and passes the marks that were set beforehand."], "members": [{"member": "Y(NEt2)3", "PBE0-D3(BJ)": 2.173}, {"member": "La(NEt2)3", "PBE0-D3(BJ)": 2.306}, {"member": "Lu(NEt2)3", "PBE0-D3(BJ)": 2.134}, {"member": "B(NEt2)3", "PBE0-D3(BJ)": 1.439}, {"member": "Al(NEt2)3", "PBE0-D3(BJ)": 1.788}, {"member": "Ga(NEt2)3", "PBE0-D3(BJ)": 1.829}, {"member": "In(NEt2)3", "PBE0-D3(BJ)": 2.055}, {"member": "P(NEt2)3", "PBE0-D3(BJ)": 1.735}, {"member": "As(NEt2)3", "PBE0-D3(BJ)": 1.868}, {"member": "Sb(NEt2)3", "PBE0-D3(BJ)": 2.041}, {"member": "Bi(NEt2)3", "PBE0-D3(BJ)": 2.153}]}]}